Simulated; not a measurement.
{"formula": "Ti2Al0.25Ga0.75C", "space_group": "P6_3/mmc", "property": "random alloy", "of": {"alloy": "Ti2Al1-xGaxC", "x": 0.75}, "method": {"name": "r²SCAN on a special quasirandom cell of 64 atoms, at 0 K and without the entropy of mixing", "program": "The DFT code, and icet 4.0 for the arrangement", "known_error": "We have no test on such alloys, and in our tests on six alloys of two metals, the mixing energy missed the measured or fitted one by 17 meV per atom on average, and by 48 in Cu–Au."}, "notes": ["Neither end member was found to have moments, and the cell was calculated without spin.", "The cell holds only 4 Al atoms, so it is a rough stand-in for a random alloy.", "The distances are means over each shared site's 12 nearest atoms.", "Our list of phases has no other structure of this formula, so none was compared."], "values": {"mixing_energy_meV_per_atom": 2.3, "interaction_parameter_eV_per_shared_site": 0.049, "formation_energy_eV_per_atom": -0.835, "density_g_per_cm3": 5.06, "volume_Å3_per_atom": 13.67, "volume_above_vegards_law_percent": 0.0, "mean_nearest_neighbour_distances_Å": {"Ti–Al": 2.85, "Ti–Ga": 2.84, "Al–Al": 3.04, "Al–Ga": 3.05, "Ga–Ga": 3.08}}, "structure": {"cell": {"a": 3.064, "c": 13.452}, "sites": [["Ti", "4f", "1/3", "2/3", 0.5849], [{"Al": 0.25, "Ga": 0.75}, "2c", "1/3", "2/3", 0.25], ["C", "2a", 0, 0, 0]], "relaxed_in": "r²SCAN", "starting_structure": "one between the relaxed Ti2AlC and Ti2GaC, both begun in the structure of Ti2AlC, which is a calculated one from the Materials Project"}, "ground_state": {"method": "r²SCAN", "program": "dft", "energy_above_hull_meV_per_atom": 2}, "notes_on_the_results": {"notes": ["The mixing energy takes the end members on the cell's own k-points, and would be 2.2 meV per atom with them on their usual meshes. In our tests on small cells of metals, the k-points left errors of up to 4 meV per atom in the mixing energy.", "The structure is the supercell's average, in Ti2AlC's symmetry, and the atoms lie up to 0.05 Å from its sites. A learned potential took the relaxation's first steps, and DFT finished it.", "The formation energy is relative to ω-Ti (lower in r²SCAN than its usual form), α-Ga, fcc Al and graphite."]}, "run_times": {"this_property": ["r²SCAN single point, 12 runs (8 atoms): from 6 s (432 k-points, light settings) to 87 s (960 k-points) on 4 vCPUs, summing to 5.5 min.", "r²SCAN single point (64 atoms, 120 k-points): 9.0 min on 16 vCPUs (Intel Xeon).", "r²SCAN relaxation, 2 runs (8 atoms, 432 k-points): 37 s (5 steps) and 49 s (7 steps) on 4 vCPUs.", "r²SCAN relaxation (64 atoms, 60 k-points, 4 steps): 25 min on 16 vCPUs (AMD EPYC).", "r²SCAN single point with band energies, 2 runs (8 atoms, 507 k-points, bands at 164 k-points): 8 to 15 s each on 4 vCPUs.", "The learned potential PET-MAD, first guess at the structure, which DFT may not use (8 atoms): 12 s on 4 vCPUs (AMD EPYC).", "The learned potential PET-MAD, relaxations of the shaken end members, with the choice of their supercell (64 atoms): 37 s on 4 vCPUs (AMD EPYC).", "icet and the learned potential PET-MAD, search for a special quasirandom structure, and its relaxation to start DFT from (64 atoms): 30 s on 4 vCPUs (AMD EPYC).", "Together these used 9.7 vCPU-hours.", "Its runs, timed or not, include those on its pure end members."]}}